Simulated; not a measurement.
{"formula": "Cs2Cu2TiS4", "space_group": "P4_2/mcm", "property": "orbital make-up of the electronic states", "method": {"name": "r²SCAN+rVV10, with Löwdin's projections of the states", "program": "our DFT code", "known_error": "In our tests on 61 crystals, our DFT code and VASP agreed within 0.05 eV on a centre and 1 point on a share nine times in ten, but another choice of orbitals often changes a share by 10 to 60% of itself, and typically moves a centre by 0.1 eV, or by 0.3 for an early metal's d and 0.7 for a metal's p."}, "notes": ["Our DFT code projects the states on free atoms' orbitals, made orthogonal by Löwdin's method, and our own script averages over energy, so counts and shares are approximate.", "A shell's centre is the mean energy of the middle 80% of its filled states, over all its element's atoms, and its marks are the means around their 10% and 90% points. Its count includes its share of the bonds, so a formally empty shell has one too.", "Energies are from the valence-band top, and states are counted down to −12 eV, or −17 for Cs 5p, Ti 3d and S 3p. A shell may have gaps between its marks, so its centre is a mean and needn't be a level. Weight in a distant band can pull a mark far out, and the centre too.", "The shares of the highest filled and the lowest empty state are means over any states that are degenerate with them. Those within 0.3 eV can differ, since a flatter band nearby can outweigh that state.", "The rest of the states lies in shells that aren't named, such as most elements' outer s, or in no orbital, as between the atoms. At the lowest empty state it is so large that the named shells are a poor description. Most metals' empty p shells aren't projected on, so their neighbours' counts and shares take in part of that weight.", "The empty d shell of Cs isn't projected on, so the other atoms' shares take in part of that weight.", "These states are calculated without spin–orbit coupling, which would split Cs 5p.", "The remaining notes are on the crystal's structure and ground state.", "r²SCAN+rVV10 puts Cu's and Ag's filled d levels too high, so such a compound's gap is typically 0.6 to 1.1 eV too narrow, and can close."], "values": {"filled_shells": {"Cs 5p": {"electrons_per_atom": 6.0, "centre_eV": -8.62, "lower_mark_eV": -9.1, "upper_mark_eV": -8.0}, "Cu 3d": {"electrons_per_atom": 9.7, "centre_eV": -1.79, "lower_mark_eV": -3.5, "upper_mark_eV": -0.5}, "Ti 3d": {"electrons_per_atom": 2.8, "centre_eV": -2.61, "lower_mark_eV": null, "upper_mark_eV": -0.8}, "S 3p": {"electrons_per_atom": 4.9, "centre_eV": -2.93, "lower_mark_eV": -4.5, "upper_mark_eV": -0.6}}, "shares_within_0.3_eV_of_the_valence_band_top_percent": {"S 3p": 49, "Cu 3d": 45, "Ti 3d": 3, "the rest": 4}, "shares_within_0.3_eV_of_the_conduction_band_bottom_percent": {"Ti 3d": 58, "S 3p": 12, "Cu 3d": 3, "the rest": 27}, "shares_of_the_highest_filled_state_percent": {"S 3p": 51, "Cu 3d": 47, "the rest": 2}, "shares_of_the_lowest_empty_state_percent": {"Ti 3d": 45, "S 3p": 11, "the rest": 44}}, "structure": {"cell": {"a": 5.616, "c": 13.784}, "sites": [["Cs", "4i", 0.2608, 0.2608, 0], ["Cu", "4e", 0, 0.5, 0.25], ["Ti", "2b", 0, 0, 0.25], ["S", "8o", 0.2388, 0.2388, 0.3408]], "relaxed_in": "r²SCAN+rVV10", "starting_structure": "a calculated one from the Open Quantum Materials Database"}, "ground_state": {"method": "r²SCAN+rVV10", "program": "our DFT code", "energy_above_hull_meV_per_atom": 0, "magnetic_order": "none"}, "notes_on_the_results": {"notes": ["Part of Ti 3d lies far down, among the s bands, which pull its lower mark down to −7.3 eV, so that isn't given as a value.", "The highest energy at which Cs 5p holds most of the states is −8.01 eV, and the next band begins 2.55 eV above that."]}, "run_times": {"this_property": ["Our DFT code, r²SCAN+rVV10 single point with density of states (18 atoms, 75 k-points, 400-point k-mesh for the density of states): 30 s on 16 vCPUs (Intel Xeon)."]}}